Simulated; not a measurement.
{"formula": "Cs4Pa3US12", "space_group": "Im-3m", "property": "orbital make-up of the electronic states", "method": {"name": "r²SCAN+rVV10, with Löwdin's projections of the states", "program": "our DFT code", "known_error": "In our tests on 61 crystals, our DFT code and VASP agreed within 0.05 eV on a centre and 1 point on a share nine times in ten, but another choice of orbitals often changes a share by 10 to 60% of itself, and typically moves a centre by 0.1 eV, or by 0.3 for an early metal's d and 0.7 for a metal's p."}, "notes": ["Our DFT code projects the states on free atoms' orbitals, made orthogonal by Löwdin's method, and our own script averages over energy, so counts and shares are approximate.", "A shell's centre is the mean energy of the middle 80% of its filled states, over all its element's atoms, and its marks are the means around their 10% and 90% points. Its count includes its share of the bonds, so a formally empty shell has one too.", "Energies are from the valence-band top, and states are counted down to −12 eV, or −17 for Cs 5p, Pa 6d, U 6d and S 3p. A shell may have gaps between its marks, so its centre is a mean and needn't be a level. Weight in a distant band can pull a mark far out, and the centre too.", "In reality the 5f states of Pa and U are much changed by spin–orbit coupling and by correlation, which are left out, so their figures are only a rough guide.", "The shares of the highest filled and the lowest empty state are means over any states that are degenerate with them. Those within 0.3 eV can differ, since a flatter band nearby can outweigh that state.", "The rest of the states lies in shells that aren't named, such as most elements' outer s, or in no orbital, as between the atoms. Most metals' empty p shells aren't projected on, so their neighbours' counts and shares take in part of that weight.", "The empty d shell of Cs isn't projected on, so the other atoms' shares take in part of that weight.", "The d shells of Pa and U are wide enough to take in part of the neighbours' states, so their weight in the filled states can be too high.", "These states are calculated without spin–orbit coupling, which would split Cs 5p.", "The remaining notes are on the crystal's structure and ground state.", "Few compounds of Pa have been made, so a missing competing phase is likelier than usual.", "A partly filled 5f shell has several states in r²SCAN, and a calculation can end in one that is up to 0.1 eV per atom above the lowest, with another gap and another ranking of the magnetic orders.", "The ground state's moments on uranium are the spins alone, without the orbital moments that spin–orbit coupling brings. The real moments on uranium, and their order, may be quite different, or they may vanish.", "r²SCAN puts the filled 5f levels of uranium too high and the empty ones too low, so the real gap may be much wider than r²SCAN's.", "With spin–orbit coupling a gap in r²SCAN+rVV10 is usually too narrow, so it needn't be nearer the real one than the gap without.", "r²SCAN+rVV10 can choose the wrong magnetic order, or give one to a crystal that really has none."], "caution": "The crystal's structure or ground state is in some doubt; see the notes after the results.", "structure": {"cell": {"a": 10.511}, "sites": [["Cs", "8c", 0.25, 0.25, 0.25], ["Pa", "6b", 0, 0.5, 0.5], ["U", "2a", 0, 0, 0], ["S", "12d", 0.25, 0, 0.5], ["S", "12e", 0.2491, 0, 0]], "relaxed_in": "r²SCAN+rVV10", "starting_structure": "a calculated one from the Alexandria database"}, "values": {"filled_shells": {"Cs 5p": {"electrons_per_atom": 6.0, "centre_eV": -7.26, "lower_mark_eV": -7.4, "upper_mark_eV": -6.8}, "Pa 6d": {"electrons_per_atom": 2.8, "centre_eV": null, "lower_mark_eV": null, "upper_mark_eV": -1.9}, "Pa 5f": {"electrons_per_atom": 1.7, "centre_eV": -1.55, "lower_mark_eV": -3.5, "upper_mark_eV": -0.8}, "U 6d": {"electrons_per_atom": 2.7, "centre_eV": null, "lower_mark_eV": null, "upper_mark_eV": -1.9}, "U 5f": {"electrons_per_atom": 2.8, "centre_eV": -1.01, "lower_mark_eV": -2.3, "upper_mark_eV": -0.2}, "S 3p": {"electrons_per_atom": 4.5, "centre_eV": -1.9, "lower_mark_eV": -3.4, "upper_mark_eV": -0.7}}, "shares_within_0.3_eV_of_the_valence_band_top_percent": {"S 3p": 61, "U 5f": 36, "Pa 5f": 2, "the rest": 1}, "shares_within_0.3_eV_of_the_conduction_band_bottom_percent": {"U 5f": 57, "Pa 5f": 25, "S 3p": 11, "Pa 6d": 2, "the rest": 5}, "shares_of_the_highest_filled_state_percent": {"S 3p": 100}, "shares_of_the_lowest_empty_state_percent": {"U 5f": 53, "Pa 5f": 33, "S 3p": 7, "Pa 6d": 2, "the rest": 6}}, "ground_state": {"method": "r²SCAN+rVV10", "program": "our DFT code", "energy_above_hull_meV_per_atom": 0, "magnetic_order": "antiferromagnetic"}, "notes_on_the_results": {"notes": ["Part of Pa 6d lies far down, among the s bands, which pull its lower mark down to −11.9 eV, and can pull its centre too, which comes out at −4.41 eV, so neither is given as a value.", "Part of U 6d lies far down, among the s bands, which pull its lower mark down to −11.8 eV, and can pull its centre too, which comes out at −4.38 eV, so neither is given as a value.", "The highest energy at which Cs 5p holds most of the states is −7.12 eV, and the next band begins 3.10 eV above that.", "The remaining notes are on the crystal's structure and ground state.", "The ground state's band edges weren't searched for again with spin–orbit coupling, so its gap with that may be too wide."]}, "run_times": {"this_property": ["Our DFT code, r²SCAN+rVV10 single point with density of states (40 atoms, 3×3×3 k-mesh, 196-point k-mesh for the density of states, spin-polarised): 10 min on 16 vCPUs (Intel Xeon)."]}}